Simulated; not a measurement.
{"formula": "Bi2O2(SO3)", "space_group": "P1", "property": "spontaneous polarisation and its reversal", "method": {"name": "r²SCAN, with a search for a non-polar structure from which the Berry phase could be followed, at 0 K", "program": "The DFT code, with our own scripts for that search", "known_error": "In our tests on eight crystals a second program repeated the reference's energy within about 4 meV per atom, but those references all had sound paths to their crystals, and lay less than 200 meV per atom above them."}, "notes": ["The reference was relaxed with its symmetry held, and is given with its own axes, origin and order of sites.", "The values leave out spin–orbit coupling.", "The remaining notes are on the crystal's structure and ground state.", "With spin–orbit coupling a gap in r²SCAN is usually too narrow, so it needn't be nearer the real one than the gap without."], "caution": "Some of these results are doubtful; see the notes after them.", "values": {"spontaneous_polarisation_μC_per_cm2": null, "switching_barrier_upper_bound_meV_per_atom": null, "polar_well_depth_upper_bound_meV_per_atom": null, "ideal_switching_field_upper_bound_MV_per_cm": null, "reference_energy_above_the_crystal_meV_per_atom": 463, "reference_structure": {"space_group": "Immm", "cell": {"a": 3.67, "b": 3.733, "c": 15.705}, "sites": [["Bi", "4i", 0, 0, 0.3338], ["S", "2a", 0, 0, 0], ["O", "2d", 0.5, 0, 0.5], ["O", "4i", 0, 0, 0.1066], ["O", "4j", 0.5, 0, 0.2497]]}}, "structure": {"cell": {"a": 4.154, "b": 4.244, "c": 6.966, "alpha": 105.49, "beta": 99.94, "gamma": 91.96}, "sites": [["Bi", "1a", 0, 0, 0], ["Bi", "1a", 0.4468, 0.3031, 0.6461], ["S", "1a", 0.7728, 0.5713, 0.3531], ["O", "1a", 0.1379, 0.5208, 0.3791], ["O", "1a", 0.5254, 0.8237, 0.8094], ["O", "1a", 0.644, 0.3762, 0.128], ["O", "1a", 0.7464, 0.9236, 0.355], ["O", "1a", 1.0029, 0.3303, 0.8113]], "relaxed_in": "r²SCAN", "starting_structure": "a calculated one from the Alexandria database"}, "ground_state": {"method": "r²SCAN", "program": "dft", "energy_above_hull_meV_per_atom": 102, "magnetic_order": "none"}, "notes_on_the_results": {"notes": ["No polarisation or barrier is given. The reference is a non-polar structure halfway to the reversed crystal, but it has no gap, or one under 0.15 eV, in r²SCAN (whose gaps are usually too narrow). Each atom is taken straight to a nearby place of its kind in the reversed copy, so routes on which a group turns far, and most on which layers slide, aren't tried.", "The reference lies so high that it says little of how firmly the crystal is polar, and no depth is given for the polar well.", "The search went on to far references, which take a large shear, or a shift of over 1.2 Å for some atom or 0.56 Å as a root mean square, but any that DFT was given couldn't be relaxed, or changed too far as it relaxed.", "The remaining notes are on the crystal's structure and ground state.", "Without spin–orbit coupling, a wide gap in r²SCAN of an oxide of Bi is typically within about 10% of the measured edge of absorption."]}, "run_times": {"this_property": ["r²SCAN relaxation, 11 runs (8 atoms): from 6 s (140 k-points, 2 steps) to 32 s (880 k-points, 6 steps) on 16 vCPUs (AMD EPYC), summing to 3.0 min.", "The learned potential PET-OMat, screening of polarisation-switching paths (8 atoms, 2 paths): 15 s on 4 vCPUs (Intel Xeon).", "r²SCAN single point (8 atoms, 784 k-points): 14 s on 16 vCPUs (AMD EPYC).", "Together these used 53 vCPU-minutes."]}}